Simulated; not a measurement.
{"formula": "NbNi2Ru", "space_group": "P4/mmm", "property": "plasma frequency and Fermi velocity", "method": {"name": "r²SCAN", "program": "The DFT code and BoltzTraP2 26.3.1", "known_error": "In our tests on 28 metals, its plasma frequencies missed the measured ones by 13% in the median and were mostly too high, most of all in the magnets Fe and FeSn, at 1.7 and 2.6 times the measured."}, "notes": ["BoltzTraP2 interpolated the bands from 356 irreducible k-points. The sums over the Fermi surface are at 300 K, without spin–orbit coupling. The plasma frequency is Drude's, unscreened. All electrons are taken to have one mean free path λ, which isn't calculated. Correlations that make electrons heavier are left out.", "These are the figures of the magnetic order that is given, and can change much with that order."], "caution": "The crystal's structure or ground state is in some doubt; see the notes after the results.", "structure": {"cell": {"a": 3.666, "c": 3.841}, "sites": [["Nb", "1a", 0, 0, 0], ["Ni", "2e", 0, 0.5, 0.5], ["Ru", "1c", 0.5, 0.5, 0]], "relaxed_in": "r²SCAN", "starting_structure": "a calculated one from the Alexandria database"}, "values": {"plasma_frequency_eV": 4.15, "rms_fermi_velocity_1e5_m_per_s": 3.58, "resistivity_times_mean_free_path_1e-16_ohm_m2": 12.9, "lowest_plasma_frequency_eV": 3.66, "highest_plasma_frequency_eV": 4.99, "resistivity_times_mean_free_path_along_best_axis_1e-16_ohm_m2": 8.38, "resistivity_times_mean_free_path_along_worst_axis_1e-16_ohm_m2": 17.7, "spin_polarisation_of_current_percent": -9}, "ground_state": {"method": "r²SCAN", "program": "dft", "energy_above_hull_meV_per_atom": 0, "magnetic_order": "ferromagnetic"}, "notes_on_the_results": {"notes": ["The plasma frequency is 3.66 eV in the ab plane and 4.99 along c, with a root mean square of 4.15.", "The resistivity times λ is 17.7 × 10⁻¹⁶ Ω m² in the ab plane and 8.38 along c, with a harmonic mean of 12.9.", "The mean plasma frequency is 2.80 eV for the majority spin and 3.06 eV for the minority spin, which add in squares. In these sums the two spins have 0.13 and 0.54 states per eV and atom, with root-mean-square velocities of 5.50 and 2.94 × 10⁵ m/s. With one relaxation time, the current's spin polarisation is 9%, in favour of the minority spin.", "The remaining notes are on the crystal's structure and ground state.", "DFT often gives a metal weak moments that the real one lacks, so this one's may not be real."]}, "run_times": {"this_property": ["r²SCAN single point with band energies (4 atoms, 3,888 k-points, bands at 135 k-points, spin-polarised): 28 s on 4 vCPUs (AMD EPYC).", "r²SCAN single point with band energies, 2 runs (4 atoms, 3,888 k-points, spin-polarised): 10 s (bands at 356 k-points) and 13 s (bands at 320 k-points) on 16 vCPUs (AMD EPYC).", "BoltzTraP2, band interpolation and Boltzmann transport, 2 runs (4 atoms): 9 s (9 bands, 135 irreducible k-points) and 9 s (10 bands, 356 irreducible k-points) on 4 vCPUs (AMD EPYC).", "Together these used 9.2 vCPU-minutes."]}}